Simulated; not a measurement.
{"formula": "Ba3Zr2O7", "space_group": "I4/mmm", "property": "lattice thermal conductivity", "of": {"temperature_K": 300}, "method": {"name": "the phonons' Boltzmann equation with three-phonon, four-phonon and isotope scattering, and wave-like tunnelling between branches, on forces from r²SCAN", "program": "The DFT code, phono3py 4.13 and FourPhonon 1.3, with our own scripts for the force constants", "known_error": "In our test of r²SCAN near 300 K on 7 crystals with such strongly damped phonons, it was typically a factor of 1.4 from the measured value, and mostly too low."}, "notes": ["The crystal is taken as perfectly ordered, and any mixing of its elements on one kind of site, as in a solid solution, would usually lower the conductivity, and greatly if their masses differ widely.", "The conductivity is a mean over directions, for the perfect lattice as it is at 0 K, whether or not that survives to this temperature.", "The force constants were fitted to the forces in 76 randomly displaced supercells, with Born charges found by perturbation theory with r²SCAN.", "The strongest bonds set the cubic forces' share, which says little of a loosely held atom.", "The carriers' medians are weighted by the heat that each mode carries, and that of the free path needn't be the product of the other two. These medians follow whichever modes still carry the heat, so more scattering can raise them.", "Branches are counted from the lowest at each wavevector.", "The phonons' mesh has 726 wavevectors, and a listed mode's share of the heat is that of all its equivalent wavevectors together. The modes nearest Γ also stand for the longer waves that the mesh misses, so their shares, and those of the lowest frequencies, depend on the mesh. The four-phonon rates are sampled at random, so the lifetime and share of a mode that is scattered mostly that way can be far off.", "Tunnelling between branches is in the conductivity, and is left out of the shares of the heat and of the medians.", "The grains' walls are taken to scatter every phonon. The values by axis within one grain have the bulk crystal's tunnelling.", "An element's sites are numbered in the order in which the structure lists them.", "Wavevectors q are in the reciprocal axes of the conventional cell.", "The remaining notes are on the crystal's structure and ground state.", "The gap in r²SCAN is typically 20 to 30% too narrow, by our tests."], "caution": "Some of these results are doubtful; see the notes after them.", "structure": {"cell": {"a": 4.204, "c": 21.853}, "sites": [["Ba", "2a", 0, 0, 0], ["Ba", "4e", 0, 0, 0.186], ["Zr", "4e", 0, 0, 0.4027], ["O", "2b", 0, 0, 0.5], ["O", "4e", 0, 0, 0.307], ["O", "8g", 0, 0.5, 0.0962]], "relaxed_in": "r²SCAN", "starting_structure": "a calculated one from the Materials Project"}, "values": {"conductivity_W_per_m_K": 3.3, "conductivity_by_axis_W_per_m_K": {"a": 3.9, "b": 3.9, "c": 2.0}, "isotopically_pure_conductivity_W_per_m_K": 3.3, "conductivity_in_100_nm_grains_W_per_m_K": 2.7, "conductivity_by_axis_within_one_100_nm_grain_W_per_m_K": {"a": 3.2, "b": 3.2, "c": 1.5}, "frequency_below_which_heat_is_carried_in_100_nm_grains_cm-1": {"50%": 134, "90%": 307}, "percent_of_heat_by_the_lowest_three_branches_in_100_nm_grains": 35, "lattice_thermal_diffusivity_mm2_per_s": 1.5, "isochoric_heat_capacity_MJ_per_m3_K": 2.19, "heat_carriers": {"median_free_path_nm": 4.3, "median_speed_km_per_s": 3.0, "median_lifetime_ps": 2.3, "percent_of_heat_capacity_that_carries_half_the_heat": 2.6}, "frequency_below_which_heat_is_carried_cm-1": {"50%": 82, "90%": 296}, "percent_of_heat_by_frequency_cm-1": {"0 to 50": 33, "50 to 100": 20, "100 to 150": 10, "150 to 200": 7, "200 to 250": 7, "250 to 300": 13, "300 to 350": 5, "over 350": 4}, "percent_of_heat_by_branch": {"1": 17, "2": 13, "3": 17, "4": 1, "5": 1, "6": 1, "7 to 36": 50}, "modes_that_carry_the_most_heat": [{"branch": 3, "at": "q = (1/11, 0, 1/3)", "equivalent_wavevectors": 8, "frequency_cm-1": 52, "speed_km_per_s": 5.5, "lifetime_ps": 12, "percent_of_heat": 5.2}, {"branch": 3, "at": "q = (1/11, 0, 0)", "equivalent_wavevectors": 4, "frequency_cm-1": 45, "speed_km_per_s": 5.7, "lifetime_ps": 18, "percent_of_heat": 5.0}, {"branch": 1, "at": "q = (1/11, 0, 0)", "equivalent_wavevectors": 4, "frequency_cm-1": 22, "speed_km_per_s": 3.1, "lifetime_ps": 40, "percent_of_heat": 3.5}, {"branch": 1, "at": "q = (1/11, 0, 1/3)", "equivalent_wavevectors": 8, "frequency_cm-1": 28, "speed_km_per_s": 3.0, "lifetime_ps": 24, "percent_of_heat": 3.0}, {"branch": 3, "at": "q = (0, 0, 1/3)", "equivalent_wavevectors": 2, "frequency_cm-1": 31, "speed_km_per_s": 6.0, "lifetime_ps": 31, "percent_of_heat": 2.9}, {"branch": 2, "at": "q = (1/11, 0, 0)", "equivalent_wavevectors": 4, "frequency_cm-1": 24, "speed_km_per_s": 3.2, "lifetime_ps": 26, "percent_of_heat": 2.3}, {"branch": 2, "at": "q = (1/11, 0, 1/3)", "equivalent_wavevectors": 8, "frequency_cm-1": 30, "speed_km_per_s": 3.2, "lifetime_ps": 14, "percent_of_heat": 1.9}, {"branch": 2, "at": "q = (0, 0, 1/3)", "equivalent_wavevectors": 2, "frequency_cm-1": 15, "speed_km_per_s": 2.9, "lifetime_ps": 74, "percent_of_heat": 1.6}], "heat_capacity_weighted_anharmonic_linewidth_percent_of_frequency": 4.5, "cubic_forces_at_classical_thermal_displacements_percent_of_harmonic": 14, "four_phonon_percent_of_heat_carrying_phonons_scattering": 19, "tunnelling_percent_of_conductivity": 14}, "ground_state": {"method": "r²SCAN", "program": "dft", "energy_above_hull_meV_per_atom": 0, "magnetic_order": "none"}, "notes_on_the_results": {"notes": ["The conductivity would be 24% higher without four-phonon scattering, and 2% lower in the relaxation-time approximation.", "Our own correction for the longest sound waves, which phono3py's mesh samples poorly, gives 10% of the conductivity.", "Tunnelling isn't calculated again for the mean values without four-phonon scattering, with one isotope of each element and in grains, but is held at 0.44 W/(m K).", "By the fitted force constants, the lowest optical mode at Γ is 67 cm⁻¹, moving the atoms mostly perpendicular to c, with 78% of its kinetic energy on Ba (78% on Ba2) and 17% on Zr; and the lowest mode of the waves that double the cell, at the zone-boundary point q = (0, 0, 1), is 36 cm⁻¹, moving the atoms mostly perpendicular to c, with 57% of its kinetic energy on Ba (34% on Ba1 and 23% on Ba2), 28% on Zr and 14% on O. Under 40 cm⁻¹ the fit can be off by tens of cm⁻¹, and can hide a weak instability.", "At 300 K its phonons are strongly damped. Heat then also shifts their frequencies, which is left out, and can change the value by a third or more.", "A separate calculation of its harmonic spectrum, by frozen waves, found no imaginary mode at its own wavevectors."]}, "run_times": {"this_property": ["Drawing of randomly displaced supercells: 1 s on 4 vCPUs (AMD EPYC).", "r²SCAN single point, 40 runs: from 8 s (48 atoms, 2 k-points) to 19 s (48 atoms, 6 k-points) on 4 vCPUs (AMD EPYC), summing to 9.4 min.", "r²SCAN single point, 40 runs: from 7 s (48 atoms, 2×2×2 k-mesh) to 15 s (60 atoms, 2×2×2 k-mesh) on 16 vCPUs (AMD EPYC), summing to 7.4 min.", "r²SCAN DFPT permittivity and Born charges with their ground state (12 atoms, 64 k-points, further k-points of its own for the field's response): 14 s on 16 vCPUs (AMD EPYC).", "phono3py and FourPhonon, phonon Boltzmann transport with three-phonon scattering and randomly sampled four-phonon processes, after a fit of force constants to given forces (12 atoms, 726 three-phonon q-points): 4.2 min on 16 vCPUs (AMD EPYC).", "Together these used 3.8 vCPU-hours."]}}